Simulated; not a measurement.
{"formula": "Ba8Bi4O3", "space_group": "I4/mmm", "property": "electric field gradients and quadrupole couplings", "method": {"name": "r²SCAN+rVV10", "program": "dft", "known_error": "In our tests on 74 crystals, 83 quadrupole couplings of various elements lay typically 10% from the measured ones, and within 25% four times in five, though small ones can be far off."}, "notes": ["Spin–orbit coupling is left out, which can move the gradients at and beside Bi. In our tests it moved some heavy elements' by next to nothing, and Bi's in Bi₂Se₃ by over half."], "caution": "Some of these results are doubtful; see the notes after them.", "structure": {"cell": {"a": 5.167, "c": 39.312}, "sites": [["Ba", "4c", 0, 0.5, 0], ["Ba", "4d", 0, 0.5, 0.25], ["Ba", "4e", 0, 0, 0.0824], ["Ba", "4e", 0, 0, 0.3342], ["Bi", "4e", 0, 0, 0.1724], ["Bi", "4e", 0, 0, 0.434], ["O", "2a", 0, 0, 0], ["O", "4e", 0, 0, 0.2723]], "relaxed_in": "r²SCAN+rVV10", "starting_structure": "a calculated one from the Open Quantum Materials Database"}, "values": {"sites": null}, "ground_state": {"method": "r²SCAN+rVV10", "program": "dft", "energy_above_hull_meV_per_atom": 96, "magnetic_order": "none"}, "notes_on_the_results": {"notes": ["The gradients are for atoms at rest. Vzz is the tensor's principal value of largest size, in 10²¹ V/m², and η its asymmetry. C_Q is the size of eQVzz/h, for ²⁰⁹Bi, which has spin 9/2 and Q = −422 mb (arXiv:2503.19488). A site's number counts its element's sites in the structure's order. None is given as a value, since a gradient at Bi didn't settle.", "At Bi1, Vzz = −42.8 along c (along its bonds to Ba and O) and η = 0, so ²⁰⁹Bi has C_Q = 437 MHz and its highest NQR line at 72.8 MHz.", "The gradient at Bi2 didn't settle, since its Vzz of about +6.25 changes by 1.58 on a coarser mesh of k-points.", "By Löwdin's projections, Bi1's p orbital along the axis of Vzz holds 1.36 electrons, and the two across it 1.18 each on average. These counts move charge from anions to cations, so they compare only between sites with like neighbours, and to about 0.03 electron. In our tests an imbalance of under 0.2 electron followed the gradient poorly.", "Vzz at other sites: Ba1 −23.3, Ba2 +11.2, Ba3 −0.23, Ba4 −12.2, O1 +6.15, O2 −1.47. Vzz at Ba3 is unsure, since it changes much with the k-points.", "At another element's site that isn't called unsure, a coarser mesh of k-points may change the gradient by up to a quarter, or by 0.04 × 10²¹ V/m² where it is small."]}, "run_times": {"this_property": ["r²SCAN+rVV10 single point with electric field gradients, 2 runs (15 atoms, 800 eV cutoff): 53 s (200 k-points) and 60 s (400 k-points) on 16 vCPUs (AMD EPYC).", "r²SCAN+rVV10 single point (15 atoms, 200 k-points): 23 s on 16 vCPUs (AMD EPYC).", "Together these used 36 vCPU-minutes."]}}